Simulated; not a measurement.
{"formula": "BaLa2Pt9", "space_group": "R-3m", "property": "optical response and colour of a metal", "method": {"name": "r²SCAN", "program": "dft", "known_error": "In our tests on 21 metals, its reflectance near 633 nm missed the measured one by 4 percentage points in the median, but by 19 to 28 in copper, TiN and AuAl₂, and in an earlier test by 38 in VN."}, "notes": ["The spectrum is that of independent particles, without local fields or spin–orbit coupling. The free electrons' damping isn't calculated, but taken as 0.1 eV. The transitions between bands are smeared by 0.1 eV, and their lifetimes, which would smooth peaks and dips, are left out.", "A reflectance is a flat surface's at normal incidence, and the colour is that of its mirror reflection in daylight. They and ε are means over polarisations. The film is free-standing and has that mean ε, and the sunlight is AM1.5G. The sphere is far smaller than the wavelength, and a value for a range is a mean over photon energy.", "r²SCAN misplaces the f levels of La, so the transitions from or to them are unreliable.", "The lowest plasmon is taken as the first energy at which ε₁ rises through zero with an ε₂ under 2, or under 5 if that zero is sharp."], "values": {"unscreened_plasma_energy_of_free_electrons_eV": 3.06, "least_unscreened_plasma_energy_over_polarisations_eV": 2.33, "polarisation_of_plasmon_and_onset": "across c", "lowest_plasmon_eV": null, "interband_onset_eV": null, "reflectance_percent": {"450 nm": 53, "550 nm": 57, "633 nm": 59, "650 nm": 59}, "permittivity_at_633_nm": {"ε1": -2.7, "ε2": 25}, "interband_ε2": {"0.5 eV": 65, "0.75 eV": 42, "1 eV": 32, "1.25 eV": 30, "1.5 eV": 35, "2 eV": 24, "3 eV": 15, "5 eV": 7.9}, "plasmonic_quality_−ε1/ε2_at_633_nm": 0.11, "colour_CIELAB": {"L*": 80, "a*": 0, "b*": 4, "C*": 4}, "sunlight_absorbed_by_an_opaque_piece_percent": 41, "daylight_through_a_10_nm_film_percent": 21, "width_of_hyperbolic_range_eV": 0.0, "absorption_of_a_small_sphere_in_water_um2_per_um3": {"400 to 700 nm": 14, "700 to 1350 nm": 4.5}, "mean_interband_ε2_from_800_to_2500_nm": 39}, "structure": {"cell": {"a": 5.545, "c": 26.581}, "sites": [["Ba", "3a", 0, 0, 0], ["La", "6c", 0, 0, 0.1386], ["Pt", "3b", 0, 0, 0.5], ["Pt", "6c", 0, 0, 0.3318], ["Pt", "18h", 0.1649, 0.8351, 0.2488]], "relaxed_in": "r²SCAN", "starting_structure": "a calculated one from the Alexandria database"}, "ground_state": {"method": "r²SCAN", "program": "dft", "energy_above_hull_meV_per_atom": 25, "magnetic_order": "none"}, "notes_on_the_results": {"notes": ["The free electrons' plasma energy is 3.06 eV (3.4 across c and 2.3 along c). The plasmon is given for light polarised across c, where the crystal conducts best. That polarisation's ε₁ first rises through zero at 1.17 eV, but with an ε₂ of 27 that is too damped to count as a plasmon. That polarisation has no plasmon up to 24 eV.", "For light polarised across c, the ε₂ of the transitions between bands is already over 1 at 0.3 eV, the lowest energy that is looked at, so no onset is given.", "At 633 nm, by axis, ε is 3.8 + 23i across c and −16 + 29i along c. Depending on the polarisation, it reflects 54% across c and 70% along c, a contrast of 17 points by the unrounded values.", "The absorption of a small sphere of it in water has no strong, clear peak between 0.5 and 5 eV, but rises to 64 μm² per μm³ by 5 eV. The sphere's plasmon needs ε₁ near −3.5 and a small ε₂.", "From 1.51 eV to 2.38 eV, ε₁ is negative for one polarisation and positive for another, and that is the widest of several such stretches. But to count as hyperbolic it has to be larger in size than ε₂ in both, and no such range is 0.05 eV wide. Within that stretch it comes nearest at 1.84 eV, where ε is 4.8 + 23i across c and −13 + 39i along c."]}, "run_times": {"this_property": ["r²SCAN single point with independent-particle optics (12 atoms, 256 k-points, 241 bands, k·p interpolation between the k-points): 4.0 min on 4 vCPUs (AMD EPYC)."]}}